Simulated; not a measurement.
{"formula": "Ga2AsP", "space_group": "R3m", "property": "point defect", "of": {"defect": "As on Ga's site", "site": ["Ga", "3a", 0, 0, 0]}, "method": {"name": "HSE06 supercell at one k-point, with the atoms held where r²SCAN left them after a search in PBEsol, and corrected for its size", "program": "VASP 6.6.1, with our DFT code for the band gap and the permittivities, and pydefect 0.10.1 for the correction", "known_error": "This sort of defect wasn't checked systematically, but donors' levels deeper than 0.1 eV were 0.3 eV from measured ones on average, and anion vacancies' 0.5 eV."}, "notes": ["Only the nearest neighbours are listed, so longer bonds may be left out.", "The remaining notes are on the crystal's structure and ground state.", "The gap in r²SCAN is typically 20 to 30% too narrow, by our tests."], "caution": "The crystal's structure or ground state is in some doubt; see the notes after the results.", "structure": {"cell": {"a": 3.93, "c": 19.261}, "sites": [["Ga", "3a", 0, 0, 0], ["Ga", "3a", 0, 0, 0.4952], ["As", "3a", 0, 0, 0.6224], ["P", "3a", 0, 0, 0.1226]], "relaxed_in": "r²SCAN", "starting_structure": "a calculated one from the Materials Project"}, "values": {"host_band_gap_eV": 1.85, "stable_charges": [2, 1, 0], "transition_levels": [{"charges": "+2/+1", "above_valence_band_eV": 0.75, "below_conduction_band_eV": 1.1}, {"charges": "+1/0", "above_valence_band_eV": 1.08, "below_conduction_band_eV": 0.78}]}, "ground_state": {"method": "r²SCAN", "program": "our DFT code", "energy_above_hull_meV_per_atom": 10, "magnetic_order": "none"}, "notes_on_the_results": {"notes": ["Charges from +2 to −4 were calculated, in a supercell of 48 atoms whose images lie 10.4 Å apart. There, at one mean-value k-point, away from Γ, VASP relaxed 25 defect structures with PBEsol, and then, with r²SCAN, the best at each charge that the defect held. A relaxation stops, often at its first step in the second functional, once it is predicted to gain under 4 meV more in the first or 8 meV in the second, and that gain is counted. One that runs out of steps may have up to 50 meV left. The size correction (after Kumagai and Oba) uses a static permittivity of 12.3 to 12.4 by axis. Of two sites it is on the one that is lowest at a charge of +2, by 0.48 eV in PBEsol. Its other charges were started only there, and on another site its levels may differ.", "VASP then ran HSE06 on five of the defect's structures and on the perfect cell, with the atoms held. Those are the states that were stable in r²SCAN or might become so, and the hybrid hasn't tested any other charge. The valence-band top is the perfect cell's highest level, moved by r²SCAN's step from its k-point to the true top, and the gap of 1.9 eV is HSE06's by our DFT code.", "As the Fermi level rises through the gap, the defect's charge goes from +2 to +1, then 0. (+2/+1) lies 0.75 eV above the valence-band top and 1.10 eV below the conduction-band bottom. (+1/0) lies 1.08 eV above the valence-band top and 0.78 eV below the conduction-band bottom. No negative state was found to be stable in the gap (though the crossing (0/−1) lies only 0.05 eV inside the conduction band).", "Counting from the valence-band top, the study from r²SCAN's energies, in the same gap, has (+2/+1) at 0.59 eV; (+1/0) at 0.98 eV; (0/−1) at 1.82 eV.", "At a charge of +2, it has 1 P at 2.35 Å and 3 As at 2.46 Å, where Ga had 1 P at 2.36 Å and 3 As at 2.42 Å. At a charge of +1, with one unpaired electron and 81% of the atoms' spin on one P and four As, it has 1 P at 2.46 Å and 3 As at 2.51 Å, where Ga had 1 P at 2.36 Å and 3 As at 2.42 Å. At a charge of 0, it has 3 As at 2.53 to 2.58 Å and 1 P at 2.60 Å, where Ga had 1 P at 2.36 Å and 3 As at 2.42 Å.", "The remaining notes are on the crystal's structure and ground state.", "Another structure of this formula, one from Alexandria in space group I-42d, lies 6 meV per atom below the crystal."]}, "run_times": {"this_property": ["Our DFT code, r²SCAN single point (4 atoms, 108 k-points): 2 s on 4 vCPUs (AMD EPYC 9R45).", "Our DFT code, HSE06 single point with band energies (4 atoms, 196 k-points, bands at 1 k-point): 16 s on 16 vCPUs (AMD EPYC).", "Our DFT code, r²SCAN single point with band energies (4 atoms, 256 k-points, bands at 4 k-points): 5 s on 4 vCPUs (Intel Xeon 6975P-C).", "Our DFT code, r²SCAN DFPT Γ-point phonons, permittivity and Born charges with their ground state (4 atoms, 256 k-points, 864-point k-mesh for the density and further k-points of its own for the field's response): 1.8 min on 4 vCPUs (AMD EPYC).", "pydefect, finite-size charge corrections, 31 runs: 2 to 3 s each on 4 vCPUs, summing to 70 s.", "Its runs, timed or not, include those on the perfect crystal, and the semilocal search for the defect's structures."]}}